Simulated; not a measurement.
{"formula": "ZnSnO3", "space_group": "R-3", "property": "pair of antisites", "of": {"defect": "Sn and Zn on each other's sites", "charge": 0}, "method": {"name": "r²SCAN supercell, relaxed in a fixed cell", "program": "dft", "known_error": "It wasn't checked against measurement; in our tests larger cells changed it by up to 0.52 eV, and may change it by more where the two atoms aren't neighbours or leave their sites."}, "notes": ["Two nearby atoms of unlike elements, from among Sn and Zn, were exchanged in a supercell of 80 atoms that repeats every 10.6 Å, and all atoms were relaxed in the fixed cell.", "Only the neutral defect was calculated, though in a crystal with a gap a charged one may cost less.", "The values leave out spin–orbit coupling.", "The remaining notes are on the crystal's structure and ground state.", "A real form can lie above another if it is made at high pressure or temperature. DFT can also misrank two forms, as r²SCAN puts rutile above anatase, and hcp Co above bcc.", "The gap of an oxide of Zn, Cd, In or tetravalent Sn in r²SCAN is often half the real one."], "caution": "The crystal's structure or ground state is in some doubt; see the notes after the results.", "structure": {"cell": {"a": 5.3, "c": 14.058}, "sites": [["Zn", "6c", 0, 0, 0.1351], ["Sn", "6c", 0, 0, 0.3503], ["O", "18f", 0.0074, 0.3061, 0.2519]], "relaxed_in": "r²SCAN", "starting_structure": "a calculated one from the Materials Project"}, "values": {"energy_to_exchange_two_nearby_atoms_eV": -0.03}, "ground_state": {"method": "r²SCAN", "program": "dft", "energy_above_hull_meV_per_atom": 55, "magnetic_order": "none"}, "notes_on_the_results": {"notes": ["The pair is Sn–Zn (3.02 Å), whose exchange takes −0.03 eV. Since that is below zero, the crystal is lower with some atoms exchanged than in this order.", "The mean distance to the atoms that were nearest to each site goes from 2.08 to 2.37 Å with Zn on Sn's site (6 O, which end at 1.91 to 2.83 Å) and from 2.03 to 2.10 Å with Sn on Zn's site (3 O). Those atoms are each site's nearest before the swap, and needn't be so afterwards. The distances that shorten by 0.4 Å or more, to under 3.6 Å, are 1 Sn–Zn from 4.21 to 3.47 Å, 3 Zn–Zn from 3.98 to 3.50 Å and 3 O–Zn from 3.77 to 3.09 Å. One Zn atom moves by 0.8 Å.", "The crystal's gap in r²SCAN is 2.20 eV, and the swap leaves no level deep in it, and no free electrons or holes. Its filled levels lie up to about 0.2 eV above the valence band.", "A learned potential (PET-OMat) gave DFT its first guess, and found no other low minimum by pushing the atoms around this pair, leaving aside any in which it goes back.", "The remaining notes are on the crystal's structure and ground state.", "Another structure of this formula, one from the Materials Project in space group R3c, lies 23 meV per atom below the crystal."]}, "run_times": {"this_property": ["The learned potential PET-OMat, relaxations of a supercell with an antisite pair (80 atoms, 1 defect position): 54 s on 16 vCPUs (AMD EPYC).", "r²SCAN relaxation in a fixed cell, 2 runs (80 atoms, 9 k-points, 6 steps): 20 to 23 s each on 16 vCPUs (AMD EPYC).", "r²SCAN single point, 3 runs (80 atoms): from 15 s (16 k-points) to 26 s (9 k-points, spin-polarised) on 16 vCPUs (AMD EPYC), summing to 63 s.", "r²SCAN single point, 2 runs (10 atoms): 5 s (72 k-points) and 6 s (128 k-points) on 4 vCPUs (AMD EPYC).", "Together these used 43 vCPU-minutes.", "Its runs, timed or not, include those on the perfect crystal."]}}